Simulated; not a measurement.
{"formula": "FeSi2", "space_group": "P4/mmm", "property": "pair of antisites", "of": {"defect": "Fe and Si on each other's sites", "charge": 0}, "method": {"name": "r²SCAN supercell, relaxed in a fixed cell", "program": "dft", "known_error": "It wasn't checked against measurement; in our tests larger cells changed it by up to 0.52 eV, and may change it by more where the two atoms aren't neighbours or leave their sites."}, "notes": ["Those differ slightly, which adds to the error of any difference between the runs, and can by itself fail a check.", "Two nearby atoms of unlike elements, from among Fe and Si, were exchanged in a ferromagnetic supercell of 54 atoms that repeats every 9.5 Å, and all atoms were relaxed in the fixed cell.", "The remaining notes are on the crystal's structure and ground state.", "A real form can lie above another if it is made at high pressure or temperature. DFT can also misrank two forms, as r²SCAN puts rutile above anatase, and hcp Co above bcc.", "r²SCAN puts the magnetic metals Cr, Fe and Co too low in energy beside many of their compounds, so one that has been made can seem unstable, most of all where that element is among its competing phases."], "caution": "The crystal's structure or ground state is in some doubt; see the notes after the results.", "structure": {"cell": {"a": 2.684, "c": 5.102}, "sites": [["Fe", "1a", 0, 0, 0], ["Si", "2h", 0.5, 0.5, 0.2708]], "relaxed_in": "r²SCAN", "starting_structure": "a calculated one from the Materials Project"}, "values": {"energy_to_exchange_two_nearby_atoms_eV": 3.69}, "ground_state": {"method": "r²SCAN", "program": "dft", "energy_above_hull_meV_per_atom": 71, "magnetic_order": "ferromagnetic", "kind_of_order_is_decided_in_this_method": false}, "notes_on_the_results": {"notes": ["The pair is Fe–Si (2.35 Å), whose exchange takes 3.69 eV.", "The mean distance to the atoms that were nearest to each site goes from 2.35 to 2.43 Å with Si on Fe's site (7 Si and 1 Fe, which end at 2.24 to 2.49 Å) and from 2.35 to 2.42 Å with Fe on Si's site (2 Si and 3 Fe, which end at 2.24 to 2.61 Å).", "The exchanged atoms' moments: Fe −2.1 μB, against +0.2 on its own site. Each is counted in a sphere whose size follows the atom's shortest bond, so part of a change can come from that. It changes the crystal's net moment by −4.26 μB.", "A learned potential (PET-OMat) gave DFT its first guess, and found no other low minimum by pushing the atoms around this pair, leaving aside any in which it goes back.", "The remaining notes are on the crystal's structure and ground state.", "The crystal lies 71 meV per atom above another structure of this formula, a measured one (COD 2106045) in space group Cmce.", "The magnetic order is undecided, since the lowest states are too close to rank with confidence. DFT often gives a metal weak moments that the real one lacks, so this one's may not be real."]}, "run_times": {"this_property": ["The learned potential PET-OMat, relaxations of a supercell with an antisite pair (54 atoms, 1 defect position): 30 s on 16 vCPUs (Intel Xeon).", "r²SCAN relaxation in a fixed cell, 3 runs (54 atoms, 3×3×3 k-mesh, spin-polarised): from 1.9 min (6 steps) to 2.9 min (8 steps) on 16 vCPUs (AMD EPYC), summing to 6.7 min.", "r²SCAN single point, 2 runs (54 atoms, spin-polarised): 11 min (3×3×3 k-mesh) and 40 min (6×6×6 k-mesh) on 16 vCPUs (AMD EPYC).", "r²SCAN single point, 2 runs (3 atoms, spin-polarised): 7 s (486 k-points) and 13 s (3,888 k-points) on 4 vCPUs.", "r²SCAN single point (54 atoms, 6×6×6 k-mesh, spin-polarised): 6.2 min on 16 vCPUs (AMD EPYC).", "Together these used 17 vCPU-hours.", "Its runs, timed or not, include those on the perfect crystal."]}}